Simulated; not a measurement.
{"fragment": "Ta((CH3)3CN)(HN(CH3)2)(N(CH3)2)2(NH2)", "formula": "TaC10H30N5", "face": "ε-TaN(10-11)", "about": "Part of a network of reactions for the thermal atomic layer deposition of TaN on itself. The slab was cut from the crystal at rev-vdW-DF2's lattice (a = 5.210, c = 2.913 Å), and is 9.2 Å thick, with its lowest 58% of atoms held and N outermost. In rev-vdW-DF2 it had the lowest surface energy of 12 endings with the film's own formula, of 4 low-index faces that aren't polar, each in its smallest cell. In rev-vdW-DF2's tests of this slab with Cl, CO and an adatom, a finer k-mesh than the energies' moved an energy of adsorption by up to 0.02 eV (0.7%), a wider cell (where the site was the same) by 0.006 eV (0.3%), and more held layers by 0.03 eV (1.1%), where the percentages are of those energies' mean size. Vibrations are taken on a rigid slab, so by the reduced mass the stretch of a bond to one of its N, other than H's, can be a quarter or more too low. The film is taken to be this form of the crystal, though it may grow in another, or be amorphous.", "method": "Plane-wave PAW DFT. rev-vdW-DF2 made the structures and vibrations, from starts that learned potentials proposed, and r²SCAN+rVV10, optB88-vdW and RPBE are single points on those structures. optB88-vdW is close kin to rev-vdW-DF2, so their agreement shows little, and RPBE has no dispersion, so it binds large fragments too weakly. A star marks what is adsorbed. Each fragment is alone in its cell on a clean face, where a film that grows is crowded and rough. Energies are electronic, with no zero-point energy unless they say so. The slab is Ta84N84, with its lowest 98 atoms held, in a cell of 1.96 nm² by 27.5 Å, with a dipole correction. Its k-mesh is 2×2 shifted for structures and 2×2 shifted for energies, which are extrapolated from a Gaussian smearing of 0.2 eV. Each energy had a search for lower electronic states. rev-vdW-DF2's also tested for a magnet, and the other methods have spin only where it found one. Free molecules and solids were relaxed in rev-vdW-DF2 too, in cells and meshes of their own, and each method has one cutoff for them and the slab. Atoms count as bonded within 1.22 times the sum of their covalent radii plus 0.1 Å, and hollows of different stacking aren't told apart. Wavenumbers are with the slab held still, so by the reduced mass the stretch of a bond to one of its atoms is too low, by up to about half where that atom is much the lighter.", "search": "The learned potential PET-MAD relaxed 112 starts, which were made by docking it at random sites. It then tried 96 changes to the lowest. Another learned potential relaxed 144 more starts. DFT relaxed 4 of the proposed structures.", "known_errors": ["Against 9 binding energies of H, O and small molecules on Ru, Rh and Ir, derived from measurements, the mean absolute error was 0.33 eV (29% of the mean size) in rev-vdW-DF2, 0.49 (43%) in r²SCAN+rVV10, 0.33 (29%) in optB88-vdW and 0.29 (25%) in RPBE. In rev-vdW-DF2, all of them were too strong. RPBE's error is mostly that of NH₃ and two alkanes, which it binds too weakly or not at all. In rev-vdW-DF2, 7 differences between them of over 0.2 eV (0.61 on average) were 25% off, and 100% had the right sign. So rev-vdW-DF2 missed our pass mark (0.2 eV and 25%, with differences under 50% off and 85% right in sign). Trends between faces are barely tested. No measured case had a halogen, a precursor or a large ligand, or was on Mo or a compound.", "In all 26 whole reactions that were checked against tabulated enthalpies (of metal halides, carbonyls and RuO₄), all four methods put the way from the gaseous precursor to the film too far uphill, by a mean 1.6 to 1.9 eV a molecule (47% to 57% of the mean size). Their spread doesn't show this error, and how it's shared among the steps is unknown.", "A random 75 early fragments were searched again, about three times as hard and from another seed. In rev-vdW-DF2 that found a state over 0.1 eV lower (3% of a mean formation energy) in 6 of them, by at most 0.8 eV. The larger ones among them had had about 50 to 65 starts on PET-MAD, where later ones have 112."], "first_starts_that_became_something_else_on_PET-MAD": {"Ta((CH3)3CN)(N(CH3)2)2(NH2)* + HN(CH3)2*": 16, "Ta((CH3)3CN)(HN(CH3)2)(N(CH3)2)2* + NH2*": 16, "Ta((CH3)3CN)(HN(CH3)2)(N(CH3)2)(NH2)* + N(CH3)2*": 9, "Ta((CH3)3CN)(N(CH3)2)(NH2)* + HN(CH3)2* + N(CH3)2*": 8, "others": 10}, "formation_energy_eV": {"reaction": "Ta(solid) + 10 CH4(g) + 5 NH3(g) → Ta((CH3)3CN)(HN(CH3)2)(N(CH3)2)2(NH2)* + 12.5 H2(g)", "rev-vdW-DF2": 3.02, "r²SCAN+rVV10": 3.44, "optB88-vdW": 2.33, "RPBE": 8.88, "range": "6.55 eV, 148% of their mean size (1.11 eV without RPBE)", "signs": "agree"}, "in_rev-vdW-DF2": {"bonded": "Ta to 1 N and 4 Ta; H to 1 Ta; N to 1 Ta (×3)", "bonds_to_the_slab_Å": {"Ta1–N(s)": [2.31], "Ta1–Ta(s)": [3.01, 3.15, 3.49, 3.52], "H14–Ta(s)": [2.23], "N30–Ta(s)": [2.2], "N39–Ta(s)": [2.21], "N44–Ta(s)": [2.17]}, "own_bonds_Å": {"C2–C6": 1.55, "C6–C7": 1.54, "C6–C11": 1.56, "Ta1–N15": 1.83, "C6–N15": 1.44, "Ta1–N20": 2.64, "C16–N20": 1.47, "N20–C22": 1.48, "Ta1–N30": 2.46, "C26–N30": 1.48, "N30–C31": 1.48, "Ta1–N39": 2.32, "C35–N39": 1.49, "N39–C40": 1.48, "Ta1–N44": 2.24}, "bader_charge_e": -0.47, "bader_charges_e": {"Ta1": 2.06, "C2": 0.02, "C6": 0.43, "C7": 0.03, "C11": -0.04, "N15": -1.18, "C16": 0.31, "N20": -0.97, "C22": 0.32, "C26": 0.32, "N30": -1.16, "C31": 0.28, "C35": 0.29, "N39": -1.17, "C40": 0.3, "N44": -1.26}, "work_function_eV": {"clean": 4.27, "with_it": 3.25}, "d_band_centre_of_the_bonded_atoms_when_clean_eV": 0.88, "largest_move_of_a_slab_atom_Å": 0.19, "wavenumbers_cm-1": "54 57 65 80 81 94 106 114 117 122 135 140 169 184 187 196 206 213 222 229 234 242 250 260 262 274 275 281 296 302 309 337 347 351 366 374 393 419 438 440 450 463 498 504 511 527 532 549 672 777 808 851 863 885 889 892 950 952 987 998 1000 1009 1043 1046 1064 1074 1084 1089 1098 1102 1120 1127 1157 1168 1186 1187 1195 1205 1228 1301 1335 1358 1376 1376 1382 1384 1394 1402 1408 1410 1414 1416 1422 1423 1429 1431 1434 1438 1441 1443 1447 1451 1454 1457 1462 1465 1467 1527 2635 2859 2885 2891 2899 2903 2907 2922 2929 2935 2939 2943 2948 2960 3002 3003 3005 3006 3010 3012 3017 3024 3029 3062 3067 3085 3097 3348 3383 3458", "poses_and_their_eV_above_it_on_the_structures_mesh": [["Ta to 1 N and 4 Ta; H to 1 Ta; N to 1 Ta (×3)", 0.0], ["Ta to 1 N and 2 Ta; N to 1 Ta (×2); N to 2 Ta", 0.34], ["Ta to 1 N and 2 Ta; N to 1 Ta; N to 2 Ta", 0.38], ["Ta to 1 N and 2 Ta; N to 1 Ta; H to 1 Ta; N to 2 Ta", 0.52]], "structure_Å": "Ta1 0.00 0.00 1.61; C2 1.29 2.88 4.34; H3 2.03 3.54 4.83; H4 0.46 3.50 3.99; H5 0.91 2.18 5.11; C6 1.95 2.11 3.18; C7 3.21 1.37 3.70; H8 2.96 0.61 4.44; H9 3.74 0.89 2.87; H10 3.90 2.09 4.16; C11 2.45 3.17 2.16; H12 3.14 3.89 2.63; H13 1.61 3.71 1.71; H14 3.03 2.57 1.40; N15 1.03 1.19 2.55; C16 0.29 -0.68 5.02; H17 1.09 0.01 4.74; H18 0.68 -1.71 5.00; H19 -0.04 -0.47 6.06; N20 -0.81 -0.57 4.06; H21 -1.19 0.39 4.15; C22 -1.87 -1.52 4.44; H23 -2.77 -1.38 3.84; H24 -2.15 -1.41 5.50; H25 -1.51 -2.55 4.29; C26 -1.77 2.52 2.57; H27 -1.66 2.24 3.63; H28 -2.58 3.26 2.50; H29 -0.84 2.99 2.24; N30 -2.07 1.33 1.74; C31 -3.36 0.83 2.27; H32 -4.11 1.64 2.23; H33 -3.78 0.00 1.68; H34 -3.28 0.54 3.33; C35 2.47 -1.83 2.37; H36 2.35 -1.73 3.46; H37 2.95 -0.92 1.99; H38 3.12 -2.69 2.16; N39 1.14 -2.02 1.73; C40 0.60 -3.27 2.30; H41 0.33 -3.15 3.37; H42 1.38 -4.06 2.25; H43 -0.25 -3.68 1.74; N44 -1.67 -1.48 1.38; H45 -1.41 -2.43 1.66; H46 -2.57 -1.32 1.83; Ta(s) 0.37 0.78 -1.27; Ta(s) -2.03 -1.64 -0.76; Ta(s) -2.23 1.75 -0.41; Ta(s) 1.29 -1.97 -0.48; N(s) 1.72 -0.03 0.07; Ta(s) 3.31 3.66 -0.52"}, "run_times": ["a search for a fragment's poses with the learned potential PET-MAD (214 atoms): 3,207 s on 16 vCPUs (AMD EPYC).", "relaxations with a learned potential, and not DFT (214 atoms): 55 s on one shared H100.", "rev-vdW-DF2 relaxation of a slab, 5 runs (168 to 214 atoms): 202 to 6,935 s each on 16 vCPUs (Intel Xeon).", "a run of the DFT code that needed more memory, 2 runs (168 to 214 atoms): 312 to 463 s each on 16 vCPUs (AMD EPYC).", "rev-vdW-DF2 single point on a slab, with a search for lower electronic states, 2 runs (168 to 214 atoms): 660 to 890 s each on 32 vCPUs (AMD EPYC).", "r²SCAN+rVV10 single point on a slab, with a search for lower electronic states, 2 runs (168 to 214 atoms): 1,000 to 1,095 s each on 16 vCPUs (Intel Xeon).", "optB88-vdW single point on a slab, with a search for lower electronic states, 2 runs (168 to 214 atoms): 336 to 496 s each on 16 vCPUs (AMD EPYC, Intel Xeon).", "RPBE single point on a slab, with a search for lower electronic states, 2 runs (168 to 214 atoms): 210 to 431 s each on 16 vCPUs (AMD EPYC, Intel Xeon).", "rev-vdW-DF2 single point on a slab, with a search for lower electronic states (168 atoms): 192 s on 16 vCPUs (AMD EPYC).", "rev-vdW-DF2 force constants of an adsorbate by finite differences in the DFT code, 8 runs (214 atoms): 3,057 to 9,953 s each on 16 vCPUs (AMD EPYC, Intel Xeon)."]}